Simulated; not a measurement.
{"formula": "Y8Mg", "space_group": "Fmmm", "property": "orbital make-up of the electronic states", "method": {"name": "r²SCAN, with Löwdin's projections of the states", "program": "our DFT code", "known_error": "In our tests on 61 crystals, our DFT code and VASP agreed within 0.05 eV on a centre and 1 point on a share nine times in ten, but another choice of orbitals often changes a share by 10 to 60% of itself, and typically moves a centre by 0.1 eV, or by 0.3 for an early metal's d and 0.7 for a metal's p."}, "notes": ["Our DFT code projects the states on free atoms' orbitals, made orthogonal by Löwdin's method, and our own script averages over energy, so counts and shares are approximate.", "A shell's centre is the mean energy of the middle 80% of its filled states, over all its element's atoms, and its marks are the means around their 10% and 90% points. Its count includes its share of the bonds, so a formally empty shell has one too.", "Energies are from the Fermi level, and states are counted down to −17 eV. A shell may have gaps between its marks, so its centre is a mean and needn't be a level. Weight in a distant band can pull a mark far out, and the centre too.", "Densities of states are of both spins, and are converged to about 5%, except beside narrow peaks and in dips. Those at the Fermi level are averaged over about 0.1 eV, so beside a steep edge they take in its tail.", "The rest of the states lies in shells that aren't named, such as most elements' outer s, or in no orbital, as between the atoms. Most metals' empty p shells aren't projected on, so their neighbours' counts and shares take in part of that weight.", "The d shell of Y is wide enough to take in part of the neighbours' states, so its weight in the filled states and at the Fermi level can be too high.", "The remaining notes are on the crystal's structure and ground state.", "r²SCAN can give a metal moments that are too large, or that the real one lacks, and can choose the wrong order."], "structure": {"cell": {"a": 5.146, "b": 14.624, "c": 15.595}, "sites": [["Y", "8h", 0, 0.3335, 0], ["Y", "8i", 0, 0, 0.3313], ["Y", "16m", 0, 0.1682, 0.165], ["Mg", "4a", 0, 0, 0]], "relaxed_in": "r²SCAN", "starting_structure": "a calculated one from the Alexandria database"}, "values": {"filled_shells": {"Y 4d": {"electrons_per_atom": 2.1, "centre_eV": -0.95, "lower_mark_eV": -2.1, "upper_mark_eV": -0.2}}, "states_at_the_fermi_level_per_eV_per_atom": 0.91, "mean_states_per_eV_per_atom_in_ranges_from_the_fermi_level": {"−1.5 to 0 eV": 1.14, "−0.3 to 0 eV": 0.98, "0 to 0.3 eV": 1.03, "0 to 1.5 eV": 1.41}, "shares_at_the_fermi_level_percent": {"Y 4d": 81, "the rest": 19}, "states_at_the_fermi_level_per_eV_per_atom_of_its_element": {"Y 4d": 0.83}}, "ground_state": {"method": "r²SCAN", "program": "our DFT code", "energy_above_hull_meV_per_atom": 75, "magnetic_order": "ferrimagnetic"}, "notes_on_the_results": {"notes": ["Within 1.5 eV of the Fermi level the density of states, per eV and atom and averaged over about 0.1 eV, is highest (1.87) at +1.35 eV. Within 1.5 eV of the Fermi level it is lowest (0.75) at the lower end of that range.", "The remaining notes are on the crystal's structure and ground state.", "The crystal's relaxation began in space group I4/mmm with 9 atoms in the primitive cell, and didn't keep that symmetry."]}, "run_times": {"this_property": ["Our DFT code, r²SCAN single point with density of states (9 atoms, 8×8×8 k-mesh, 14×14×14 k-mesh for the density of states, spin-polarised): 2.0 min on 16 vCPUs (AMD EPYC)."]}}